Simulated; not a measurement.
{"formula": "La2W2C3", "space_group": "C2/m", "property": "Bader charges", "method": {"name": "r²SCAN, with Bader's analysis of the density", "program": "our DFT code", "known_error": "In our tests on over 100 crystals, our DFT code's and VASP's mean charges of an element differed by 0.01 e in the median, and by about 0.3 e at most, in perchlorates, where our DFT code's match a calculation with all the electrons."}, "notes": ["A Bader charge is not an oxidation state: in a salt it's usually smaller, and in an alloy it also counts how the atoms share the space.", "Our own script averages the atoms' charges, and gives any maximum of the density on a bond between two like atoms of a non-metal or metalloid to those atoms.", "Electrons between the atoms, as in an electride, count as an atom's unless the density has a maximum there.", "The values leave out spin–orbit coupling."], "values": {"mean_charges_e": {"La": 1.45, "W": 1.07, "C": -1.68}, "mean_basin_volumes_Å3": {"La": 20.7, "W": 17.1, "C": 13.3}}, "structure": {"cell": {"a": 12.561, "b": 3.439, "c": 6.021, "beta": 117.32}, "sites": [["La", "4i", 0.3959, 0, 0.1977], ["W", "4i", 0.16, 0, 0.3194], ["C", "2a", 0, 0, 0], ["C", "4i", 0.2549, 0, 0.7213]], "relaxed_in": "r²SCAN", "starting_structure": "a calculated one, made by putting other elements into a structure from the Materials Project or the Crystallography Open Database and relaxing it with the learned potential PET-OMat"}, "ground_state": {"method": "r²SCAN", "program": "our DFT code", "energy_above_hull_meV_per_atom": 24, "magnetic_order": "none"}, "notes_on_the_results": {"notes": ["The remaining notes are on the crystal's structure and ground state.", "The crystal lies 24 meV per atom above another structure of this formula, one built by analogy with a form of Pr₂Mo₂C₃, in space group P2_1/c."]}, "run_times": {"this_property": ["Our DFT code, r²SCAN single point with Bader charges (7 atoms, 784 k-points): 9 s on 16 vCPUs (AMD EPYC)."]}}